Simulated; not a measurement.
{"formula": "V2Pd13", "space_group": "P-1", "property": "magnetic moments under pressure", "method": {"name": "r²SCAN, from cells of slightly less and more volume with the shape and atoms relaxed, at 0 K", "program": "dft", "known_error": "In our tests of r²SCAN on three strongly magnetic metals, the net moment's fall with pressure was within 12% of the measured one in two of them, but three times too small in YFe₂, and in 29 crystals whose d ln m/d ln V was 1 or more, another meta-GGA found no magnetic order in half, and typically differed by a factor of two in the rest."}, "notes": ["The remaining notes are on the crystal's structure and ground state.", "r²SCAN can give a metal moments that are too large, or that the real one lacks, and can choose the wrong order."], "caution": "The crystal's structure or ground state is in some doubt; see the notes after the results.", "structure": {"cell": {"a": 4.762, "b": 6.194, "c": 8.181, "alpha": 72.49, "beta": 73.4, "gamma": 82.56}, "sites": [["V", "2i", 0.1394, 0.7935, 0.4645], ["Pd", "1a", 0, 0, 0], ["Pd", "2i", 0.062, 0.405, 0.7261], ["Pd", "2i", 0.1966, 0.1925, 0.2138], ["Pd", "2i", 0.2659, 0.6005, 0.9336], ["Pd", "2i", 0.3218, 0.003, 0.6598], ["Pd", "2i", 0.4022, 0.3978, 0.4026], ["Pd", "2i", 0.4638, 0.8007, 0.1408]], "relaxed_in": "r²SCAN", "starting_structure": "a calculated one from the Alexandria database"}, "values": {"log_moment_slope_with_log_volume": 3.44, "hydrostatic_bulk_modulus_GPa": 181}, "ground_state": {"method": "r²SCAN", "program": "dft", "energy_above_hull_meV_per_atom": 20, "magnetic_order": "antiferromagnetic", "kind_of_order_is_decided_in_this_method": false}, "notes_on_the_results": {"notes": ["With 2% less and more volume (steps of 0.02 in ln V), and the shape and atoms relaxed, in the same magnetic order, the pressure changes by +3.83 and −3.41 GPa, which is a bulk modulus of 181 GPa. Each 1% of volume changes a by 0.33%, b by 0.35% and c by 0.32%, and the angles too.", "The integral of the spin density's size, which is 0.24 μB per atom, changes by −6.92% when squeezed and by +6.83% when stretched, so d ln m/d ln V is 3.44.", "The remaining notes are on the crystal's structure and ground state.", "The magnetic order is undecided, since the lowest states are too close to rank with confidence."]}, "run_times": {"this_property": ["r²SCAN relaxation in a fixed cell, 9 runs (30 atoms, 216 k-points, spin-polarised): from 6.7 min (1 step) to 11 min (4 steps) on 16 vCPUs, summing to 76 min."]}}